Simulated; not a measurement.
{"material": "Ni₃Sn₂ with Pt on 5 of 12 Ni sites", "family": "alloyed compounds of solder joints and wire bonds", "design": {"compound": "Ni3Sn2", "pad_additive": "Pt", "pad_percent": 40, "solder_additive": "none", "solder_percent": 20}, "formula": "Ni7Pt5Sn8", "started_from": "a structure of the plain compound from a list of calculated crystals, which a learned potential may have relaxed", "space_group_of_that_start": "Pnma", "method": "r²SCAN, at 0 K, with the cell and atoms relaxed and without spin–orbit coupling", "check_against_measurements": {"summary": "For plain compounds the change of volume passed its check against diffraction, where differences between two missed by 1.6 percentage points (root mean square, 106 crystals), or 2.1 for those of Fe and Co (19). So did an additive's effect on it in alloys without Fe or Co, missing by 0.8 in 10 series. The heat was compared with calorimetry on 52 crystals, and on 11 additions, whose effects it missed by 3.7 kJ for each mole of atoms, against a bar of 2.5, and the energy above rivals is unchecked.", "properties": {"change of volume": {"bar": "missed, with an error in an additive's effect of 1.01 percentage points in alloys with Fe or Co, the only ones that missed, against a bar of 1 and 1.7 for predicting no change", "least_change_taken_as_resolved": "2.2 percentage points"}, "heat of reaction": {"bar": "missed, with an error in a change of 11 kJ for each mole of atoms, against a bar of 8 and 27 for predicting no change", "least_change_taken_as_resolved": "11.1 kJ/mol of atoms"}}}, "warnings": "The compound is in the lowest of the ordered structures that were tried, which isn't always the one that is known, and it may form only when hot or under pressure. Most measured compounds of Cu, Ni, Fe and Co give out more heat than is calculated, so a positive heat needn't mean that one doesn't form. The rivals are the elements and a list of binary compounds, calculated in the same way, with no solid solutions or ternary compounds. Phonons aren't tested.", "volume_change_on_forming_from_the_solid_elements_percent": -11.64, "heat_of_formation_kJ_per_mole_of_atoms": -39.29, "energy_above_its_rivals_kJ_per_mole_of_atoms": 2.62, "rivals_lowest_mixture_by_shares_of_the_atoms": {"Ni": 0.125, "Ni3Sn2": 0.375, "PtSn": 0.5}, "largest_move_of_an_atom_on_relaxing_angstrom": 0.12, "largest_strain_of_the_cells_shape_percent": 0.5, "passes_the_test_of_stability": true, "test_of_stability": "On relaxing, no atom moves by over 0.6 Å and the cell's shape strains by at most 12%. The crystal also lies at most 5 kJ for each mole of atoms above its rivals, or, if the compound without additives already lies above its own rivals, at most 5 kJ more than that.", "volume_cubic_angstrom_per_atom": 16.372, "density_g_per_cm3": 11.846, "structure_before_relaxing": {"cell_angstrom": [[5.3349, 0.0, 0.0], [0.0, 7.3312, 0.0], [0.0, 0.0, 8.3841]], "symbols": ["Ni", "Ni", "Ni", "Pt", "Ni", "Pt", "Ni", "Pt", "Pt", "Ni", "Pt", "Ni", "Sn", "Sn", "Sn", "Sn", "Sn", "Sn", "Sn", "Sn"], "fractional_positions": [[0.25, 0.59195, 0.12693], [0.75, 0.40805, 0.87307], [0.0042, 0.26385, 0.12473], [0.5042, 0.73615, 0.87527], [0.9958, 0.23615, 0.62473], [0.5042, 0.23615, 0.62473], [0.9958, 0.73615, 0.87527], [0.4958, 0.26385, 0.12473], [0.0042, 0.76385, 0.37527], [0.25, 0.09195, 0.37307], [0.4958, 0.76385, 0.37527], [0.75, 0.90805, 0.62693], [0.25, 0.93929, 0.09657], [0.25, 0.40361, 0.8592], [0.75, 0.59639, 0.1408], [0.75, 0.09639, 0.3592], [0.25, 0.90361, 0.6408], [0.25, 0.43929, 0.40343], [0.75, 0.06071, 0.90343], [0.75, 0.56071, 0.59657]]}, "structure_after_relaxing": {"cell_angstrom": [[5.3571, 0.0024, -0.0042], [0.0033, 7.3119, 0.0028], [-0.0067, 0.0032, 8.3594]], "symbols": ["Ni", "Ni", "Ni", "Pt", "Ni", "Pt", "Ni", "Pt", "Pt", "Ni", "Pt", "Ni", "Sn", "Sn", "Sn", "Sn", "Sn", "Sn", "Sn", "Sn"], "fractional_positions": [[0.24477, 0.59219, 0.12711], [0.76193, 0.40196, 0.8712], [0.00509, 0.2629, 0.12425], [0.50154, 0.73897, 0.87584], [0.99674, 0.24083, 0.62196], [0.50109, 0.24151, 0.62471], [0.99694, 0.73573, 0.87535], [0.49918, 0.25763, 0.12079], [-0.00193, 0.76391, 0.37238], [0.24617, 0.09248, 0.36839], [0.4957, 0.7566, 0.38235], [0.75724, 0.9107, 0.63187], [0.23261, 0.93706, 0.09666], [0.24165, 0.40747, 0.86287], [0.75161, 0.58791, 0.13207], [0.75633, 0.1014, 0.36481], [0.24308, 0.91437, 0.64212], [0.23664, 0.42993, 0.39573], [0.77183, 0.06172, 0.90073], [0.76179, 0.56475, 0.60882]]}, "additives_sites": "One ordered arrangement, the lowest that the learned potential PET-MAD found on relaxing candidates. It also gave the starting volume.", "unused_percentage": "Where the design's additive is \"none\", nothing is added, and the percentage beside it has no effect.", "run_times": ["search of arrangements with the learned potential PET-MAD (20 atoms): 56 s on 16 vCPUs (AMD EPYC).", "r²SCAN relaxation of the cell, 2 runs (20 atoms): 1,400 to 1,682 s each on 16 vCPUs (AMD EPYC).", "r²SCAN bands in the DFT code (20 atoms): 133 s on 16 vCPUs (AMD EPYC)."]}